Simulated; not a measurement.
{"material": "amorphous Si₇₈B₁₂Al₁₀ oxynitride with 20% N", "nominal_atomic_percent": {"Al": 3.68, "B": 4.41, "N": 12.64, "O": 50.57, "Si": 28.7}, "how_its_cells_were_made": "The learned potential PET-MAD-S 1.6 cooled 6 melts of about 100 atoms (starting temperature 4300 to 4500 K) at 120 K/ps, with its pressure corrected to DFT's, to 45% of their starting temperature, and then to 300 K in a few ps. VASP, in r²SCAN+rVV10 without spin, then relaxed each glass's atoms and volume at 0 K. Springs kept the hot anions from pairing. So fast a quench leaves more disorder than a real glass has, and the composition may really crystallise or unmix.", "cell": "Number 1 of 6. One cell's values scatter about the glass's.", "atoms_in_the_cell": {"Al": 4, "B": 4, "N": 12, "O": 50, "Si": 28}, "structure": {"method": "A learned potential's quench, last relaxed in r²SCAN+rVV10 by our DFT code.", "cubic_cell_side_angstrom": 10.891, "positions_angstrom": {"Al": [[1.86, 1.5, 4.89], [2.67, 5.39, 8.13], [10.23, 7.93, 1.56], [9.38, 2.26, 0.03]], "B": [[8.04, 4.66, 0.69], [4.93, 6.54, 8.12], [1.16, 7.72, 3.56], [7.86, 6.94, 1.36]], "N": [[8.73, 2.94, 5.62], [3.65, 6.76, 8.76], [6.32, 0.57, 8.45], [8.98, 7.18, 0.43], [5.31, 9.76, 1.96], [8.17, 1.47, 9.81], [4.09, 9.52, 8.32], [7.42, 5.61, 1.66], [1.14, 5.83, 7.22], [7.75, 5.04, 10.17], [4.48, 0.2, 10.48], [9.94, 9.49, 2.89]], "O": [[3.2, 0.67, 1.81], [7.58, 2.52, 3.18], [3.89, 10.5, 4.11], [7.78, 10.02, 4.51], [5.24, 7.35, 7.05], [0.81, 7.5, 4.89], [10.0, 1.17, 7.39], [5.87, 8.24, 4.2], [2.16, 8.64, 3.39], [8.29, 6.93, 8.34], [0.42, 2.57, 5.59], [7.32, 8.04, 1.98], [5.26, 1.52, 3.15], [1.73, 2.62, 3.54], [3.12, 2.01, 5.88], [0.53, 7.15, 2.49], [1.51, 4.51, 9.33], [1.66, 2.28, 8.17], [8.74, 3.58, 0.96], [6.08, 3.27, 5.14], [0.27, 9.96, 8.54], [1.71, 0.19, 10.53], [9.6, 0.92, 4.09], [7.14, 3.07, 7.63], [4.66, 8.41, 10.66], [5.88, 3.11, 9.79], [0.76, 5.01, 4.64], [3.99, 1.47, 8.21], [3.56, 4.04, 7.56], [9.73, 6.26, 6.13], [10.19, 3.81, 7.75], [0.04, 2.62, 10.27], [5.04, 6.82, 2.27], [5.18, 5.14, 0.26], [9.93, 9.88, 5.97], [5.41, 4.12, 2.72], [2.01, 8.54, 9.97], [2.72, 2.46, 10.66], [10.29, 5.88, 9.45], [5.75, 5.55, 8.52], [8.64, 9.98, 8.39], [7.38, 5.29, 6.3], [9.82, 1.03, 1.24], [1.49, 10.71, 4.92], [7.78, 7.91, 5.99], [5.77, 9.7, 6.24], [10.08, 3.36, 3.33], [6.93, 9.84, 10.52], [3.23, 8.75, 5.86], [10.81, 9.47, 0.44]], "Si": [[3.07, 0.93, 0.22], [9.38, 10.23, 4.43], [7.28, 3.68, 6.16], [0.57, 3.52, 4.14], [0.99, 9.77, 9.97], [10.04, 2.61, 6.67], [1.47, 2.86, 9.68], [5.71, 5.41, 1.78], [8.94, 2.42, 4.0], [10.22, 10.5, 1.64], [4.46, 0.18, 2.74], [4.53, 8.82, 6.82], [8.26, 6.58, 6.74], [0.41, 6.18, 5.74], [9.94, 10.45, 7.52], [5.82, 8.22, 2.6], [8.78, 6.34, 9.8], [2.64, 9.61, 4.61], [6.03, 2.87, 3.55], [3.11, 2.51, 7.38], [3.56, 8.29, 9.45], [5.4, 9.79, 0.25], [6.83, 8.97, 5.27], [0.19, 5.03, 8.36], [7.6, 10.8, 9.35], [4.71, 0.19, 8.76], [6.86, 2.15, 8.92], [6.09, 4.73, 9.86]]}}, "density": {"method": "The volume that VASP's r²SCAN+rVV10 gave after the learned potential's quench.", "known_error": "It was 4% from the measured density (root mean square) in 45 oxide glasses and dense films.", "g_per_cm3": 2.45}, "thermal_conductivity": {"method": "Calculated by the harmonic theory of Allen and Feldman, in r²SCAN+rVV10 without spin, by our plane-wave PAW DFT code. That relaxed the cell's atoms again at its volume, to 0.003 eV/Å, and found its force constants by perturbation theory, at 500 eV and Γ. They were interpolated to 4×4×4 wavevectors, with the long-ranged forces of the Born charges. A mode's diffusivity sums its couplings to the others by the heat flux, and we gave that sum's delta function a Gaussian's standard deviation of 1.7 meV, which is four spacings of the lower half of the modes. The modes have Bose–Einstein statistics, and the structure is frozen at every temperature. Anharmonicity, the long free paths of sound waves, any electrons' heat and a film's interfaces are left out.", "known_error": "It usually reads low, and it failed its check on films. For about 55 bulk oxide glasses at room temperature, it gave a median 0.8 of the measured value, and 0.65 to 1.1 for eight in ten. About a quarter of those were measured as diffusivities, which we multiplied by our own heat capacities. For 19 oxide and nitride films the median was 0.8 too, but that range was 0.5 to 1.6, and it predicted the changes between one laboratory's films no better than assuming none. In–Zn and In–Ga–Zn oxides read 0.45 to 0.75, and no oxide of Hf or Zr could be checked. Other temperatures are nearly unchecked, and the cold values can be much lower still, as Si₃N₄'s was at 100 K.", "at_300_k_w_per_m_k": 0.935, "along_x_y_and_z_at_300_k_w_per_m_k": [0.87, 0.935, 1.0], "by_temperature_w_per_m_k": {"100 K": 0.431, "150 K": 0.623, "200 K": 0.759, "250 K": 0.859, "300 K": 0.935, "400 K": 1.04, "500 K": 1.11, "600 K": 1.15}}, "dielectric_response": {"method": "Perturbation theory in r²SCAN+rVV10 by our DFT code, on a shifted 2×2×2 mesh, with the ions' part from the harmonic modes at Γ. One soft mode can dominate that part in a cell.", "known_error": "These weren't themselves checked against measurements. In 356 oxide cells both constants were a median 2% above those of a method in VASP, whose static constant erred by about 25% against measured oxides. That one was 1.6 to 1.8 times too high for five of nine films with much La or Zr, and only 0.4 to 0.6 of the four highest measured constants, those of Nb₂O₅, SrTa₂O₆, LaLuO₃ and a bismuth borate.", "electronic_dielectric_constant": 2.51, "static_dielectric_constant": 4.71, "mean_born_charges_e": {"Al": 2.69, "B": 1.98, "N": -1.95, "O": -1.69, "Si": 3.19}}, "run_times": ["r²SCAN+rVV10 relaxation, perturbation theory with a field and Allen–Feldman sums in our DFT code (98 atoms): 331 s on 16 vCPUs (AMD EPYC)."]}